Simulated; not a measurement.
{"material": "amorphous La₀.₉B₀.₁O₁.₅ on GaN", "family": "amorphous insulators on GaN and silicon carbide", "design": {"channel": "GaN", "host": "La", "guest": "B", "share": 0.1, "nitrogen": 0}, "what": "one periodic stack of amorphous La₀.₉B₀.₁O₁.₅ and GaN(0001), with two interfaces", "formula": "Ga120La36B4H18N120O69", "method": "Quenched from the melt with the learned potential PET-MAD, and partly relaxed in r²SCAN with the channel's inner planes held. The barriers use this stack's line-up, HSE06 edges for the channel, and dielectric-dependent PBE0 edges for the vibrating glass. The channel is two mirrored halves, whose backs are capped with hydrogen and face each other across a gap.", "check_against_measurements": {"summary": "Barriers for holes were compared with 18 photoemission values from three groups, mostly of simple oxides on GaN. A change of insulator within one group's values was 0.63 eV off, against 1.03 eV for predicting no change, but among the metal oxides alone it was hardly better than predicting no change. Barriers for electrons failed the same check (1.6 eV off, no better than no change), and oxynitrides, the interface's own dipole and the other properties are unchecked.", "properties": {"barrier for holes": {"bar": "missed, with an error in a change of 0.63 eV, where 0.5 was allowed and predicting no change gives 1.03", "least_change_taken_as_resolved": "0.65 eV"}}, "failed": {"barrier for electrons": "an error in a change of 1.63 eV, against a bar of 0.50 and 1.60 for predicting no change"}}, "known_limit": "Against 12 measured cases on GaN and SiC, ten of this method's conduction edges were within about 0.8 eV, as often high as low. MgO's was about 3 eV too low, and that of an oxide of Al and Ti 1.5 eV too high. So a change in the barrier for electrons between insulators was no better than predicting none.", "caveats": ["By our own rule, a cell is partly crystallised if its cations' strongest Bragg peak is over half a perfect crystal's. Glassy ones have 0.15 to 0.4 of it, and some lie between.", "The hybrid's gaps of these glasses can miss those of real films by about 2 eV either way. Silica's is 9.9 eV against a measured 8.9 (Afanas'ev and Stesmans, 2000), and MgO's barriers on GaN are 2.3 eV for holes and 0.1 for electrons, against a measured 1.2 and 2.8 (Supardan and colleagues, 2019)."], "against_photoemission": "This very pair wasn't compared. In the check's La₂O₃ on GaN, the barrier for holes is 0.97 eV below one group's measured value. This design may miss by another amount.", "quench_ps": 13.8, "partly_crystallised": false, "strongest_bragg_peak_of_the_cations": 0.247, "barriers_ev": {"electrons": 1.745, "holes": 0.243}, "r2scan_gap_at_one_k_point_ev": 2.108, "largest_force_left_ev_angstrom": 0.22, "structure_from_learned_potential": {"lattice_angstrom": [[9.567, 5.524, 0.0], [-9.567, 5.524, 0.0], [0.0, 0.0, 47.259]], "sites_fractional": [["Ga", 0.9992, 0.494, 0.5957], ["Ga", 0.1658, 0.8313, 0.5976], ["Ga", 0.9969, 0.009, 0.5952], ["Ga", 0.1681, 0.3278, 0.5847], ["Ga", 0.3328, 0.6639, 0.5949], ["Ga", 0.3369, 0.164, 0.5936], ["Ga", 0.5043, 0.4974, 0.5936], ["Ga", 0.6647, 0.8295, 0.5935], ["Ga", 0.5014, 0.999, 0.597], ["Ga", 0.6688, 0.3375, 0.592], ["Ga", 0.8296, 0.6619, 0.5957], ["Ga", 0.8351, 0.1672, 0.5847], ["N", 0.1644, 0.6632, 0.5819], ["N", 0.3345, 0.9949, 0.5813], ["N", 0.169, 0.162, 0.5787], ["N", 0.3359, 0.4976, 0.5804], ["N", 0.4986, 0.8323, 0.5811], ["N", 0.4995, 0.3307, 0.5789], ["N", 0.6671, 0.6652, 0.5798], ["N", 0.8301, 0.9979, 0.5786], ["N", 0.6667, 0.1674, 0.5807], ["N", 0.8383, 0.5016, 0.58], ["N", 0.9971, 0.8359, 0.5836], ["N", 0.0033, 0.3324, 0.5779], ["Ga", 0.1664, 0.667, 0.54], ["Ga", 0.3331, 0.9982, 0.5398], ["Ga", 0.1671, 0.1635, 0.5374], ["Ga", 0.3365, 0.5027, 0.538], ["Ga", 0.4999, 0.8339, 0.5395], ["Ga", 0.4992, 0.333, 0.5383], ["Ga", 0.6675, 0.6665, 0.5388], ["Ga", 0.8331, 0.9972, 0.5374], ["Ga", 0.6633, 0.1661, 0.538], ["Ga", 0.8345, 0.5012, 0.5389], ["Ga", 0.9998, 0.8329, 0.5405], ["Ga", 0.0006, 0.3356, 0.5363], ["N", 0.0, 0.5, 0.5252], ["N", 0.1667, 0.8333, 0.5252], ["N", 0.0, 0.0, 0.5252], ["N", 0.1667, 0.3333, 0.5252], ["N", 0.3333, 0.6667, 0.5252], ["N", 0.3333, 0.1667, 0.5252], ["N", 0.5, 0.5, 0.5252], ["N", 0.6667, 0.8333, 0.5252], ["N", 0.5, 0.0, 0.5252], ["N", 0.6667, 0.3333, 0.5252], ["N", 0.8333, 0.6667, 0.5252], ["N", 0.8333, 0.1667, 0.5252], ["Ga", 0.0, 0.5, 0.4838], ["Ga", 0.1667, 0.8333, 0.4838], ["Ga", 0.0, 0.0, 0.4838], ["Ga", 0.1667, 0.3333, 0.4838], ["Ga", 0.3333, 0.6667, 0.4838], ["Ga", 0.3333, 0.1667, 0.4838], ["Ga", 0.5, 0.5, 0.4838], ["Ga", 0.6667, 0.8333, 0.4838], ["Ga", 0.5, 0.0, 0.4838], ["Ga", 0.6667, 0.3333, 0.4838], ["Ga", 0.8333, 0.6667, 0.4838], ["Ga", 0.8333, 0.1667, 0.4838], ["N", 0.1667, 0.6667, 0.4702], ["N", 0.3333, 1.0, 0.4702], ["N", 0.1667, 0.1667, 0.4702], ["N", 0.3333, 0.5, 0.4702], ["N", 0.5, 0.8333, 0.4702], ["N", 0.5, 0.3333, 0.4702], ["N", 0.6667, 0.6667, 0.4702], ["N", 0.8333, 1.0, 0.4702], ["N", 0.6667, 0.1667, 0.4702], ["N", 0.8333, 0.5, 0.4702], ["N", 0.0, 0.8333, 0.4702], ["N", 1.0, 0.3333, 0.4702], ["Ga", 0.1667, 0.6667, 0.4288], ["Ga", 0.3333, 1.0, 0.4288], ["Ga", 0.1667, 0.1667, 0.4288], ["Ga", 0.3333, 0.5, 0.4288], ["Ga", 0.5, 0.8333, 0.4288], ["Ga", 0.5, 0.3333, 0.4288], ["Ga", 0.6667, 0.6667, 0.4288], ["Ga", 0.8333, 1.0, 0.4288], ["Ga", 0.6667, 0.1667, 0.4288], ["Ga", 0.8333, 0.5, 0.4288], ["Ga", 0.0, 0.8333, 0.4288], ["Ga", 1.0, 0.3333, 0.4288], ["N", 0.0, 0.5, 0.4153], ["N", 0.1667, 0.8333, 0.4153], ["N", 0.0, 0.0, 0.4153], ["N", 0.1667, 0.3333, 0.4153], ["N", 0.3333, 0.6667, 0.4153], ["N", 0.3333, 0.1667, 0.4153], ["N", 0.5, 0.5, 0.4153], ["N", 0.6667, 0.8333, 0.4153], ["N", 0.5, 0.0, 0.4153], ["N", 0.6667, 0.3333, 0.4153], ["N", 0.8333, 0.6667, 0.4153], ["N", 0.8333, 0.1667, 0.4153], ["Ga", 0.0, 0.5, 0.3739], ["Ga", 0.1667, 0.8333, 0.3739], ["Ga", 0.0, 0.0, 0.3739], ["Ga", 0.1667, 0.3333, 0.3739], ["Ga", 0.3333, 0.6667, 0.3739], ["Ga", 0.3333, 0.1667, 0.3739], ["Ga", 0.5, 0.5, 0.3739], ["Ga", 0.6667, 0.8333, 0.3739], ["Ga", 0.5, 0.0, 0.3739], ["Ga", 0.6667, 0.3333, 0.3739], ["Ga", 0.8333, 0.6667, 0.3739], ["Ga", 0.8333, 0.1667, 0.3739], ["N", 0.1667, 0.6667, 0.3603], ["N", 0.3333, 1.0, 0.3603], ["N", 0.1667, 0.1667, 0.3603], ["N", 0.3333, 0.5, 0.3603], ["N", 0.5, 0.8333, 0.3603], ["N", 0.5, 0.3333, 0.3603], ["N", 0.6667, 0.6667, 0.3603], ["N", 0.8333, 1.0, 0.3603], ["N", 0.6667, 0.1667, 0.3603], ["N", 0.8333, 0.5, 0.3603], ["N", 0.0, 0.8333, 0.3603], ["N", 1.0, 0.3333, 0.3603], ["H", 0.3333, 1.0, 0.3387], ["H", 0.1667, 0.1667, 0.3387], ["H", 0.3333, 0.5, 0.3387], ["H", 0.5, 0.8333, 0.3387], ["H", 0.6667, 0.6667, 0.3387], ["H", 0.6667, 0.1667, 0.3387], ["H", 0.8333, 0.5, 0.3387], ["H", 0.0, 0.8333, 0.3387], ["H", 1.0, 0.3333, 0.3387], ["Ga", 0.9949, 0.4934, 0.9982], ["Ga", 0.1667, 0.8357, 0.0123], ["Ga", 0.0019, 0.9976, 0.9974], ["Ga", 0.1602, 0.3206, 0.0005], ["Ga", 0.3299, 0.6697, 0.9997], ["Ga", 0.3308, 0.1671, 0.9996], ["Ga", 0.495, 0.4994, 0.9985], ["Ga", 0.6654, 0.8318, 0.9985], ["Ga", 0.4976, 0.9965, 0.9995], ["Ga", 0.6621, 0.3333, 0.9989], ["Ga", 0.8345, 0.6603, 0.9978], ["Ga", 0.831, 0.1642, 0.0069], ["N", 0.1606, 0.6627, 0.0143], ["N", 0.3361, 0.0026, 0.0148], ["N", 0.1628, 0.1585, 0.0146], ["N", 0.3261, 0.4981, 0.0123], ["N", 0.4996, 0.8314, 0.0134], ["N", 0.4971, 0.3347, 0.0132], ["N", 0.6678, 0.6648, 0.0115], ["N", 0.8343, 0.9976, 0.0127], ["N", 0.6635, 0.1654, 0.0132], ["N", 0.8314, 0.4954, 0.0131], ["N", 0.9951, 0.8299, 0.0142], ["N", 0.998, 0.3317, 0.014], ["Ga", 0.166, 0.6626, 0.0562], ["Ga", 0.3372, 0.0042, 0.0565], ["Ga", 0.1662, 0.1652, 0.0551], ["Ga", 0.333, 0.4996, 0.0543], ["Ga", 0.5003, 0.833, 0.0547], ["Ga", 0.4999, 0.3344, 0.0545], ["Ga", 0.6665, 0.6658, 0.0539], ["Ga", 0.8336, 0.998, 0.0552], ["Ga", 0.6652, 0.1673, 0.0555], ["Ga", 0.8332, 0.4997, 0.0544], ["Ga", 0.9954, 0.8328, 0.056], ["Ga", 0.0014, 0.3347, 0.0557], ["N", 0.0, 0.5, 0.0685], ["N", 0.1667, 0.8333, 0.0685], ["N", 0.0, 0.0, 0.0685], ["N", 0.1667, 0.3333, 0.0685], ["N", 0.3333, 0.6667, 0.0685], ["N", 0.3333, 0.1667, 0.0685], ["N", 0.5, 0.5, 0.0685], ["N", 0.6667, 0.8333, 0.0685], ["N", 0.5, 0.0, 0.0685], ["N", 0.6667, 0.3333, 0.0685], ["N", 0.8333, 0.6667, 0.0685], ["N", 0.8333, 0.1667, 0.0685], ["Ga", 0.0, 0.5, 0.1099], ["Ga", 0.1667, 0.8333, 0.1099], ["Ga", 0.0, 0.0, 0.1099], ["Ga", 0.1667, 0.3333, 0.1099], ["Ga", 0.3333, 0.6667, 0.1099], ["Ga", 0.3333, 0.1667, 0.1099], ["Ga", 0.5, 0.5, 0.1099], ["Ga", 0.6667, 0.8333, 0.1099], ["Ga", 0.5, 0.0, 0.1099], ["Ga", 0.6667, 0.3333, 0.1099], ["Ga", 0.8333, 0.6667, 0.1099], ["Ga", 0.8333, 0.1667, 0.1099], ["N", 0.1667, 0.6667, 0.1235], ["N", 0.3333, 1.0, 0.1235], ["N", 0.1667, 0.1667, 0.1235], ["N", 0.3333, 0.5, 0.1235], ["N", 0.5, 0.8333, 0.1235], ["N", 0.5, 0.3333, 0.1235], ["N", 0.6667, 0.6667, 0.1235], ["N", 0.8333, 1.0, 0.1235], ["N", 0.6667, 0.1667, 0.1235], ["N", 0.8333, 0.5, 0.1235], ["N", 0.0, 0.8333, 0.1235], ["N", 1.0, 0.3333, 0.1235], ["Ga", 0.1667, 0.6667, 0.1649], ["Ga", 0.3333, 1.0, 0.1649], ["Ga", 0.1667, 0.1667, 0.1649], ["Ga", 0.3333, 0.5, 0.1649], ["Ga", 0.5, 0.8333, 0.1649], ["Ga", 0.5, 0.3333, 0.1649], ["Ga", 0.6667, 0.6667, 0.1649], ["Ga", 0.8333, 1.0, 0.1649], ["Ga", 0.6667, 0.1667, 0.1649], ["Ga", 0.8333, 0.5, 0.1649], ["Ga", 0.0, 0.8333, 0.1649], ["Ga", 1.0, 0.3333, 0.1649], ["N", 0.0, 0.5, 0.1784], ["N", 0.1667, 0.8333, 0.1784], ["N", 0.0, 0.0, 0.1784], ["N", 0.1667, 0.3333, 0.1784], ["N", 0.3333, 0.6667, 0.1784], ["N", 0.3333, 0.1667, 0.1784], ["N", 0.5, 0.5, 0.1784], ["N", 0.6667, 0.8333, 0.1784], ["N", 0.5, 0.0, 0.1784], ["N", 0.6667, 0.3333, 0.1784], ["N", 0.8333, 0.6667, 0.1784], ["N", 0.8333, 0.1667, 0.1784], ["Ga", 0.0, 0.5, 0.2198], ["Ga", 0.1667, 0.8333, 0.2198], ["Ga", 0.0, 0.0, 0.2198], ["Ga", 0.1667, 0.3333, 0.2198], ["Ga", 0.3333, 0.6667, 0.2198], ["Ga", 0.3333, 0.1667, 0.2198], ["Ga", 0.5, 0.5, 0.2198], ["Ga", 0.6667, 0.8333, 0.2198], ["Ga", 0.5, 0.0, 0.2198], ["Ga", 0.6667, 0.3333, 0.2198], ["Ga", 0.8333, 0.6667, 0.2198], ["Ga", 0.8333, 0.1667, 0.2198], ["N", 0.1667, 0.6667, 0.2334], ["N", 0.3333, 1.0, 0.2334], ["N", 0.1667, 0.1667, 0.2334], ["N", 0.3333, 0.5, 0.2334], ["N", 0.5, 0.8333, 0.2334], ["N", 0.5, 0.3333, 0.2334], ["N", 0.6667, 0.6667, 0.2334], ["N", 0.8333, 1.0, 0.2334], ["N", 0.6667, 0.1667, 0.2334], ["N", 0.8333, 0.5, 0.2334], ["N", 0.0, 0.8333, 0.2334], ["N", 1.0, 0.3333, 0.2334], ["H", 0.3333, 1.0, 0.255], ["H", 0.1667, 0.1667, 0.255], ["H", 0.3333, 0.5, 0.255], ["H", 0.5, 0.8333, 0.255], ["H", 0.6667, 0.6667, 0.255], ["H", 0.6667, 0.1667, 0.255], ["H", 0.8333, 0.5, 0.255], ["H", 0.0, 0.8333, 0.255], ["H", 1.0, 0.3333, 0.255], ["O", 0.4299, 0.5595, 0.8359], ["La", 0.1406, 0.024, 0.6595], ["O", 0.6988, 0.4781, 0.7828], ["O", 0.3655, 0.3709, 0.7757], ["O", 0.4651, 0.5136, 0.9601], ["O", 0.6012, 0.3292, 0.893], ["O", 0.0411, 0.6518, 0.9049], ["La", 0.863, 0.5515, 0.8216], ["B", 0.4938, 0.4819, 0.9334], ["O", 0.0292, 0.5055, 0.7974], ["La", 0.8644, 0.8657, 0.8468], ["La", 0.7286, 0.2242, 0.7336], ["La", 0.1098, 0.5163, 0.8725], ["O", 0.0112, 0.4968, 0.9594], ["O", 0.0584, 0.3323, 0.903], ["O", 0.4416, 0.583, 0.6904], ["O", 0.1167, 0.2771, 0.7789], ["O", 0.3182, 0.9947, 0.6845], ["O", 0.7442, 0.0019, 0.7544], ["O", 0.53, 0.4943, 0.6324], ["O", 0.8624, 0.778, 0.7874], ["La", 0.2111, 0.8517, 0.8015], ["O", 0.1133, 0.7437, 0.7557], ["La", 0.8962, 0.4866, 0.6701], ["O", 0.1266, 0.2751, 0.9631], ["O", 0.6709, 0.8465, 0.9599], ["O", 0.894, 0.9331, 0.6849], ["La", 0.1549, 0.1314, 0.9267], ["La", 0.2612, 0.4417, 0.662], ["O", 0.4481, 0.7183, 0.7778], ["La", 0.7642, 0.0533, 0.6574], ["O", 0.661, 0.8257, 0.8227], ["La", 0.5065, 0.2014, 0.6669], ["O", 0.3073, 0.6945, 0.9615], ["O", 0.7291, 0.0858, 0.8453], ["O", 0.1329, 0.5386, 0.684], ["O", 0.13, 0.3617, 0.8388], ["La", 0.8059, 0.8009, 0.9298], ["La", 0.2558, 0.5468, 0.8052], ["La", 0.8555, 0.6387, 0.7469], ["La", 0.2166, 0.8962, 0.8751], ["O", 0.6574, 0.3572, 0.6305], ["O", 0.6425, 0.4624, 0.6728], ["O", 0.6648, 0.8572, 0.8943], ["O", 0.5294, 0.2425, 0.7295], ["O", 0.8689, 0.3854, 0.852], ["O", 0.0375, 0.7937, 0.8374], ["La", 0.2758, 0.9547, 0.7323], ["La", 0.9628, 0.0023, 0.7707], ["O", 0.6353, 0.6398, 0.7383], ["O", 0.7222, 0.6193, 0.8459], ["La", 0.5182, 0.463, 0.8717], ["O", 0.4874, 0.9966, 0.9613], ["O", 0.8951, 0.4587, 0.725], ["O", 0.3295, 0.78, 0.7163], ["La", 0.2178, 0.474, 0.938], ["La", 0.5002, 0.8427, 0.9298], ["B", 0.9304, 0.8585, 0.703], ["La", 0.1153, 0.7534, 0.9476], ["O", 0.9746, 0.4267, 0.6316], ["O", 0.0034, 0.0854, 0.6304], ["O", 0.9542, 0.9777, 0.8966], ["O", 0.324, 0.1615, 0.9617], ["La", 0.5009, 0.234, 0.7851], ["O", 0.2223, 0.9529, 0.9213], ["O", 0.2492, 0.1147, 0.8683], ["La", 0.8471, 0.1255, 0.8902], ["O", 0.3805, 0.3823, 0.9179], ["O", 0.2565, 0.703, 0.8392], ["O", 0.2985, 0.2675, 0.6844], ["O", 0.429, 0.9966, 0.825], ["O", 0.6946, 0.8477, 0.6313], ["La", 0.2227, 0.2083, 0.8277], ["O", 0.8869, 0.7202, 0.6964], ["O", 0.438, 0.994, 0.7654], ["O", 0.4937, 0.3066, 0.8314], ["La", 0.544, 0.7916, 0.7306], ["O", 0.0141, 0.9176, 0.7266], ["La", 0.5848, 0.1774, 0.8578], ["O", 0.8736, 0.6616, 0.9595], ["La", 0.5951, 0.9678, 0.7957], ["O", 0.5324, 0.0182, 0.6359], ["O", 0.7255, 0.1909, 0.9156], ["O", 0.7864, 0.6098, 0.6342], ["La", 0.8097, 0.4341, 0.9253], ["O", 0.6204, 0.5606, 0.9203], ["La", 0.4906, 0.7951, 0.8591], ["La", 0.915, 0.26, 0.8148], ["O", 0.4542, 0.9701, 0.8885], ["O", 0.214, 0.0547, 0.7873], ["La", 0.4568, 0.414, 0.7194], ["O", 0.7402, 0.2308, 0.683], ["O", 0.3373, 0.647, 0.898], ["O", 0.6035, 0.8901, 0.6853], ["O", 0.2461, 0.4148, 0.739], ["B", 0.6499, 0.4775, 0.6413], ["La", 0.5996, 0.6225, 0.797], ["La", 0.672, 0.7046, 0.6687], ["O", 0.7093, 0.2179, 0.7869], ["B", 0.2393, 0.3481, 0.764], ["O", 0.3389, 0.6394, 0.633], ["La", 0.4799, 0.1527, 0.9302], ["La", 0.1424, 0.5658, 0.7321], ["O", 0.33, 0.1616, 0.6318], ["La", 0.3468, 0.8076, 0.6654], ["O", 0.6538, 0.3341, 0.9605], ["O", 0.1664, 0.8323, 0.6364], ["O", 0.9975, 0.9629, 0.9595], ["O", 0.9752, 0.0665, 0.8189]]}, "structure_after_r2scan": {"lattice_angstrom": [[9.567, 5.524, 0.0], [-9.567, 5.524, 0.0], [0.0, 0.0, 47.259]], "sites_fractional": [["Ga", 0.9975, 0.4941, 0.5958], ["Ga", 0.1649, 0.8341, 0.5976], ["Ga", 0.9973, 0.0118, 0.595], ["Ga", 0.1651, 0.3249, 0.5869], ["Ga", 0.3327, 0.6659, 0.5949], ["Ga", 0.3371, 0.1658, 0.5938], ["Ga", 0.5039, 0.4991, 0.594], ["Ga", 0.6656, 0.8326, 0.5937], ["Ga", 0.5017, 0.0013, 0.5972], ["Ga", 0.6689, 0.3394, 0.5932], ["Ga", 0.8293, 0.6643, 0.5958], ["Ga", 0.8371, 0.1701, 0.5861], ["N", 0.1633, 0.6646, 0.5819], ["N", 0.335, 0.9969, 0.5812], ["N", 0.17, 0.1628, 0.5783], ["N", 0.3336, 0.4967, 0.581], ["N", 0.4991, 0.8344, 0.5809], ["N", 0.5006, 0.333, 0.5792], ["N", 0.6665, 0.6672, 0.5798], ["N", 0.8306, 0.0004, 0.5785], ["N", 0.668, 0.1701, 0.581], ["N", 0.8371, 0.5031, 0.5801], ["N", 0.9963, 0.8378, 0.5833], ["N", 0.0043, 0.3344, 0.5779], ["Ga", 0.166, 0.6671, 0.5403], ["Ga", 0.3332, 0.9986, 0.54], ["Ga", 0.1674, 0.1644, 0.5377], ["Ga", 0.3354, 0.5015, 0.5386], ["Ga", 0.5, 0.8342, 0.5397], ["Ga", 0.4995, 0.3332, 0.5387], ["Ga", 0.6674, 0.6668, 0.5391], ["Ga", 0.8331, 0.998, 0.5377], ["Ga", 0.6639, 0.1666, 0.5386], ["Ga", 0.8342, 0.5013, 0.5393], ["Ga", 0.9995, 0.8334, 0.5407], ["Ga", 0.001, 0.3356, 0.5368], ["N", 0.0, 0.5, 0.5252], ["N", 0.1667, 0.8333, 0.5252], ["N", 0.0, 0.0, 0.5252], ["N", 0.1667, 0.3333, 0.5252], ["N", 0.3333, 0.6667, 0.5252], ["N", 0.3333, 0.1667, 0.5252], ["N", 0.5, 0.5, 0.5252], ["N", 0.6667, 0.8333, 0.5252], ["N", 0.5, 0.0, 0.5252], ["N", 0.6667, 0.3333, 0.5252], ["N", 0.8333, 0.6667, 0.5252], ["N", 0.8333, 0.1667, 0.5252], ["Ga", 0.0, 0.5, 0.4838], ["Ga", 0.1667, 0.8333, 0.4838], ["Ga", 0.0, 0.0, 0.4838], ["Ga", 0.1667, 0.3333, 0.4838], ["Ga", 0.3333, 0.6667, 0.4838], ["Ga", 0.3333, 0.1667, 0.4838], ["Ga", 0.5, 0.5, 0.4838], ["Ga", 0.6667, 0.8333, 0.4838], ["Ga", 0.5, 0.0, 0.4838], ["Ga", 0.6667, 0.3333, 0.4838], ["Ga", 0.8333, 0.6667, 0.4838], ["Ga", 0.8333, 0.1667, 0.4838], ["N", 0.1667, 0.6667, 0.4702], ["N", 0.3333, 1.0, 0.4702], ["N", 0.1667, 0.1667, 0.4702], ["N", 0.3333, 0.5, 0.4702], ["N", 0.5, 0.8333, 0.4702], ["N", 0.5, 0.3333, 0.4702], ["N", 0.6667, 0.6667, 0.4702], ["N", 0.8333, 1.0, 0.4702], ["N", 0.6667, 0.1667, 0.4702], ["N", 0.8333, 0.5, 0.4702], ["N", 0.0, 0.8333, 0.4702], ["N", 1.0, 0.3333, 0.4702], ["Ga", 0.1667, 0.6667, 0.4288], ["Ga", 0.3333, 1.0, 0.4288], ["Ga", 0.1667, 0.1667, 0.4288], ["Ga", 0.3333, 0.5, 0.4288], ["Ga", 0.5, 0.8333, 0.4288], ["Ga", 0.5, 0.3333, 0.4288], ["Ga", 0.6667, 0.6667, 0.4288], ["Ga", 0.8333, 1.0, 0.4288], ["Ga", 0.6667, 0.1667, 0.4288], ["Ga", 0.8333, 0.5, 0.4288], ["Ga", 0.0, 0.8333, 0.4288], ["Ga", 1.0, 0.3333, 0.4288], ["N", 0.0, 0.5, 0.4153], ["N", 0.1667, 0.8333, 0.4153], ["N", 0.0, 0.0, 0.4153], ["N", 0.1667, 0.3333, 0.4153], ["N", 0.3333, 0.6667, 0.4153], ["N", 0.3333, 0.1667, 0.4153], ["N", 0.5, 0.5, 0.4153], ["N", 0.6667, 0.8333, 0.4153], ["N", 0.5, 0.0, 0.4153], ["N", 0.6667, 0.3333, 0.4153], ["N", 0.8333, 0.6667, 0.4153], ["N", 0.8333, 0.1667, 0.4153], ["Ga", 0.0, 0.5, 0.3739], ["Ga", 0.1667, 0.8333, 0.3739], ["Ga", 0.0, 0.0, 0.3739], ["Ga", 0.1667, 0.3333, 0.3739], ["Ga", 0.3333, 0.6667, 0.3739], ["Ga", 0.3333, 0.1667, 0.3739], ["Ga", 0.5, 0.5, 0.3739], ["Ga", 0.6667, 0.8333, 0.3739], ["Ga", 0.5, 0.0, 0.3739], ["Ga", 0.6667, 0.3333, 0.3739], ["Ga", 0.8333, 0.6667, 0.3739], ["Ga", 0.8333, 0.1667, 0.3739], ["N", 0.1667, 0.6667, 0.3603], ["N", 0.3333, 1.0, 0.3603], ["N", 0.1667, 0.1667, 0.3603], ["N", 0.3333, 0.5, 0.3603], ["N", 0.5, 0.8333, 0.3603], ["N", 0.5, 0.3333, 0.3603], ["N", 0.6667, 0.6667, 0.3603], ["N", 0.8333, 1.0, 0.3603], ["N", 0.6667, 0.1667, 0.3603], ["N", 0.8333, 0.5, 0.3603], ["N", 0.0, 0.8333, 0.3603], ["N", 1.0, 0.3333, 0.3603], ["H", 0.3333, 1.0, 0.3387], ["H", 0.1667, 0.1667, 0.3387], ["H", 0.3333, 0.5, 0.3387], ["H", 0.5, 0.8333, 0.3387], ["H", 0.6667, 0.6667, 0.3387], ["H", 0.6667, 0.1667, 0.3387], ["H", 0.8333, 0.5, 0.3387], ["H", 0.0, 0.8333, 0.3387], ["H", 1.0, 0.3333, 0.3387], ["Ga", 0.9968, 0.4973, 0.9986], ["Ga", 0.1677, 0.8371, 0.0116], ["Ga", 0.003, 0.9991, 0.9975], ["Ga", 0.1619, 0.3245, 0.999], ["Ga", 0.3319, 0.6706, 0.9989], ["Ga", 0.3333, 0.1705, 0.9994], ["Ga", 0.4957, 0.5007, 0.9982], ["Ga", 0.6662, 0.8328, 0.998], ["Ga", 0.4983, 0.998, 0.9994], ["Ga", 0.6652, 0.3353, 0.9984], ["Ga", 0.8349, 0.6622, 0.9976], ["Ga", 0.8327, 0.166, 0.0061], ["N", 0.1637, 0.6655, 0.0144], ["N", 0.3364, 0.0045, 0.0148], ["N", 0.1642, 0.1622, 0.0141], ["N", 0.3274, 0.4995, 0.0124], ["N", 0.5008, 0.8327, 0.0134], ["N", 0.5003, 0.3374, 0.0132], ["N", 0.6682, 0.6662, 0.0117], ["N", 0.8353, 0.9991, 0.0127], ["N", 0.6649, 0.1663, 0.0133], ["N", 0.8329, 0.4979, 0.0134], ["N", 0.9964, 0.8316, 0.0144], ["N", 0.9993, 0.3337, 0.0138], ["Ga", 0.1664, 0.6633, 0.0558], ["Ga", 0.3369, 0.0041, 0.0561], ["Ga", 0.1663, 0.166, 0.0546], ["Ga", 0.3328, 0.4996, 0.0539], ["Ga", 0.5003, 0.8329, 0.0543], ["Ga", 0.5005, 0.335, 0.0542], ["Ga", 0.6665, 0.6659, 0.0535], ["Ga", 0.8335, 0.9982, 0.0547], ["Ga", 0.6654, 0.1674, 0.055], ["Ga", 0.8331, 0.4999, 0.0542], ["Ga", 0.9958, 0.8329, 0.0557], ["Ga", 0.0016, 0.3348, 0.0552], ["N", 0.0, 0.5, 0.0685], ["N", 0.1667, 0.8333, 0.0685], ["N", 0.0, 0.0, 0.0685], ["N", 0.1667, 0.3333, 0.0685], ["N", 0.3333, 0.6667, 0.0685], ["N", 0.3333, 0.1667, 0.0685], ["N", 0.5, 0.5, 0.0685], ["N", 0.6667, 0.8333, 0.0685], ["N", 0.5, 0.0, 0.0685], ["N", 0.6667, 0.3333, 0.0685], ["N", 0.8333, 0.6667, 0.0685], ["N", 0.8333, 0.1667, 0.0685], ["Ga", 0.0, 0.5, 0.1099], ["Ga", 0.1667, 0.8333, 0.1099], ["Ga", 0.0, 0.0, 0.1099], ["Ga", 0.1667, 0.3333, 0.1099], ["Ga", 0.3333, 0.6667, 0.1099], ["Ga", 0.3333, 0.1667, 0.1099], ["Ga", 0.5, 0.5, 0.1099], ["Ga", 0.6667, 0.8333, 0.1099], ["Ga", 0.5, 0.0, 0.1099], ["Ga", 0.6667, 0.3333, 0.1099], ["Ga", 0.8333, 0.6667, 0.1099], ["Ga", 0.8333, 0.1667, 0.1099], ["N", 0.1667, 0.6667, 0.1235], ["N", 0.3333, 1.0, 0.1235], ["N", 0.1667, 0.1667, 0.1235], ["N", 0.3333, 0.5, 0.1235], ["N", 0.5, 0.8333, 0.1235], ["N", 0.5, 0.3333, 0.1235], ["N", 0.6667, 0.6667, 0.1235], ["N", 0.8333, 1.0, 0.1235], ["N", 0.6667, 0.1667, 0.1235], ["N", 0.8333, 0.5, 0.1235], ["N", 0.0, 0.8333, 0.1235], ["N", 1.0, 0.3333, 0.1235], ["Ga", 0.1667, 0.6667, 0.1649], ["Ga", 0.3333, 1.0, 0.1649], ["Ga", 0.1667, 0.1667, 0.1649], ["Ga", 0.3333, 0.5, 0.1649], ["Ga", 0.5, 0.8333, 0.1649], ["Ga", 0.5, 0.3333, 0.1649], ["Ga", 0.6667, 0.6667, 0.1649], ["Ga", 0.8333, 1.0, 0.1649], ["Ga", 0.6667, 0.1667, 0.1649], ["Ga", 0.8333, 0.5, 0.1649], ["Ga", 0.0, 0.8333, 0.1649], ["Ga", 1.0, 0.3333, 0.1649], ["N", 0.0, 0.5, 0.1784], ["N", 0.1667, 0.8333, 0.1784], ["N", 0.0, 0.0, 0.1784], ["N", 0.1667, 0.3333, 0.1784], ["N", 0.3333, 0.6667, 0.1784], ["N", 0.3333, 0.1667, 0.1784], ["N", 0.5, 0.5, 0.1784], ["N", 0.6667, 0.8333, 0.1784], ["N", 0.5, 0.0, 0.1784], ["N", 0.6667, 0.3333, 0.1784], ["N", 0.8333, 0.6667, 0.1784], ["N", 0.8333, 0.1667, 0.1784], ["Ga", 0.0, 0.5, 0.2198], ["Ga", 0.1667, 0.8333, 0.2198], ["Ga", 0.0, 0.0, 0.2198], ["Ga", 0.1667, 0.3333, 0.2198], ["Ga", 0.3333, 0.6667, 0.2198], ["Ga", 0.3333, 0.1667, 0.2198], ["Ga", 0.5, 0.5, 0.2198], ["Ga", 0.6667, 0.8333, 0.2198], ["Ga", 0.5, 0.0, 0.2198], ["Ga", 0.6667, 0.3333, 0.2198], ["Ga", 0.8333, 0.6667, 0.2198], ["Ga", 0.8333, 0.1667, 0.2198], ["N", 0.1667, 0.6667, 0.2334], ["N", 0.3333, 1.0, 0.2334], ["N", 0.1667, 0.1667, 0.2334], ["N", 0.3333, 0.5, 0.2334], ["N", 0.5, 0.8333, 0.2334], ["N", 0.5, 0.3333, 0.2334], ["N", 0.6667, 0.6667, 0.2334], ["N", 0.8333, 1.0, 0.2334], ["N", 0.6667, 0.1667, 0.2334], ["N", 0.8333, 0.5, 0.2334], ["N", 0.0, 0.8333, 0.2334], ["N", 1.0, 0.3333, 0.2334], ["H", 0.3333, 1.0, 0.255], ["H", 0.1667, 0.1667, 0.255], ["H", 0.3333, 0.5, 0.255], ["H", 0.5, 0.8333, 0.255], ["H", 0.6667, 0.6667, 0.255], ["H", 0.6667, 0.1667, 0.255], ["H", 0.8333, 0.5, 0.255], ["H", 0.0, 0.8333, 0.255], ["H", 1.0, 0.3333, 0.255], ["O", 0.4146, 0.543, 0.8341], ["La", 0.1422, 0.0382, 0.6604], ["O", 0.6851, 0.4775, 0.7752], ["O", 0.3694, 0.3803, 0.7753], ["O", 0.4628, 0.5149, 0.9606], ["O", 0.6114, 0.3319, 0.8933], ["O", 0.0338, 0.6607, 0.9056], ["La", 0.8112, 0.5096, 0.8184], ["B", 0.4886, 0.4909, 0.9331], ["O", 0.0239, 0.5214, 0.804], ["La", 0.8642, 0.8642, 0.8459], ["La", 0.7178, 0.2335, 0.7352], ["La", 0.0855, 0.539, 0.8679], ["O", 0.0164, 0.5045, 0.9603], ["O", 0.0159, 0.3703, 0.9046], ["O", 0.4419, 0.5939, 0.6909], ["O", 0.1259, 0.2968, 0.7821], ["O", 0.3097, 0.0008, 0.6845], ["O", 0.7823, 0.0544, 0.7623], ["O", 0.5307, 0.5023, 0.6327], ["O", 0.8932, 0.7861, 0.7885], ["La", 0.1678, 0.8359, 0.8023], ["O", 0.1169, 0.7444, 0.7551], ["La", 0.8922, 0.4882, 0.6703], ["O", 0.1259, 0.2845, 0.9618], ["O", 0.6743, 0.8489, 0.9597], ["O", 0.8957, 0.952, 0.6846], ["La", 0.1626, 0.1384, 0.9278], ["La", 0.2684, 0.4504, 0.6621], ["O", 0.4409, 0.7238, 0.7773], ["La", 0.7631, 0.0654, 0.6578], ["O", 0.6601, 0.8239, 0.82], ["La", 0.5025, 0.2145, 0.6691], ["O", 0.3113, 0.697, 0.9611], ["O", 0.7262, 0.0743, 0.8448], ["O", 0.1304, 0.5433, 0.6826], ["O", 0.1149, 0.3633, 0.8425], ["La", 0.8098, 0.8047, 0.9286], ["La", 0.2516, 0.5577, 0.8051], ["La", 0.8615, 0.6549, 0.7455], ["La", 0.2297, 0.9215, 0.8744], ["O", 0.6561, 0.3637, 0.6314], ["O", 0.6456, 0.4752, 0.6732], ["O", 0.6688, 0.8601, 0.8943], ["O", 0.5169, 0.2483, 0.7251], ["O", 0.8485, 0.3731, 0.853], ["O", 0.0383, 0.7966, 0.8422], ["La", 0.2865, 0.9659, 0.7329], ["La", 0.9784, 0.0168, 0.7709], ["O", 0.6394, 0.6688, 0.7391], ["O", 0.719, 0.6228, 0.8458], ["La", 0.5236, 0.4624, 0.8722], ["O", 0.4816, 0.9973, 0.9617], ["O", 0.8972, 0.4723, 0.7244], ["O", 0.3278, 0.7859, 0.715], ["La", 0.2114, 0.4854, 0.9346], ["La", 0.5067, 0.8544, 0.929], ["B", 0.9308, 0.8749, 0.7024], ["La", 0.1154, 0.761, 0.9467], ["O", 0.9625, 0.4195, 0.631], ["O", 0.0107, 0.1052, 0.6287], ["O", 0.9641, 0.9918, 0.8964], ["O", 0.334, 0.1751, 0.9618], ["La", 0.4826, 0.2266, 0.7856], ["O", 0.2301, 0.9639, 0.9213], ["O", 0.2824, 0.155, 0.8697], ["La", 0.8504, 0.1311, 0.8888], ["O", 0.3741, 0.3927, 0.9175], ["O", 0.2695, 0.7242, 0.8377], ["O", 0.3051, 0.2793, 0.684], ["O", 0.4172, 0.0207, 0.8183], ["O", 0.6999, 0.8588, 0.6312], ["La", 0.2287, 0.2407, 0.8308], ["O", 0.8834, 0.7366, 0.6954], ["O", 0.5026, 0.0217, 0.754], ["O", 0.5275, 0.3359, 0.8295], ["La", 0.5445, 0.8178, 0.7311], ["O", 0.0173, 0.9318, 0.7255], ["La", 0.5902, 0.1826, 0.8552], ["O", 0.8744, 0.6682, 0.9598], ["La", 0.5918, 0.9735, 0.7963], ["O", 0.5306, 0.0229, 0.6358], ["O", 0.7166, 0.166, 0.9176], ["O", 0.7875, 0.6173, 0.6341], ["La", 0.8304, 0.4196, 0.9241], ["O", 0.613, 0.5721, 0.9196], ["La", 0.4912, 0.7898, 0.8593], ["La", 0.9115, 0.2553, 0.8143], ["O", 0.4578, 0.9731, 0.8856], ["O", 0.2206, 0.0527, 0.7786], ["La", 0.4617, 0.4304, 0.7214], ["O", 0.7385, 0.2381, 0.6846], ["O", 0.3331, 0.6582, 0.8976], ["O", 0.6051, 0.9003, 0.6852], ["O", 0.2391, 0.4126, 0.7391], ["B", 0.6513, 0.4865, 0.6419], ["La", 0.591, 0.6235, 0.7948], ["La", 0.6725, 0.7159, 0.6691], ["O", 0.7031, 0.2416, 0.7963], ["B", 0.2419, 0.3572, 0.7648], ["O", 0.3403, 0.649, 0.6328], ["La", 0.49, 0.1624, 0.93], ["La", 0.1446, 0.571, 0.7302], ["O", 0.329, 0.1693, 0.6317], ["La", 0.343, 0.8169, 0.6647], ["O", 0.6669, 0.3339, 0.9604], ["O", 0.1641, 0.8405, 0.636], ["O", 0.0041, 0.9669, 0.9598], ["O", 0.9972, 0.0748, 0.8202]]}, "definitions": "The barrier for holes is the channel's valence edge less the insulator's, and that for electrons is the insulator's conduction edge less the channel's. By our own rule, the glass's valence edge passes over one filled level for every 20 anions, which in oxides usually puts it 0.2 to 0.7 eV under the highest, and with nitrogen can put it further. Its conduction edge passes over up to as many empty levels that are spread over fewer than ten atoms.", "run_times": ["r²SCAN and HSE06 on the channel's crystal (4 atoms): 11 s on 16 vCPUs (Intel Xeon).", "melt, quench and vibrations of the glass with PET-MAD, 6 runs (95 atoms): 831 to 1,087 s each on 4 vCPUs (Intel Xeon).", "r²SCAN relaxation of the glass in the DFT code, 6 runs (95 atoms): 222 to 723 s each on 16 vCPUs (AMD EPYC, Intel Xeon).", "levels of the glass in the DFT code, once with HSE06 and twice with dielectric-dependent PBE0, 6 runs (95 atoms): 248 to 465 s each on 16 vCPUs (AMD EPYC, Intel Xeon).", "melt and quench of the insulator on the channel with PET-MAD, 10 runs (277 atoms): 621 to 2,368 s each on 16 vCPUs (AMD EPYC, Intel Xeon).", "r²SCAN relaxation of the stack in the DFT code, 10 runs (367 atoms): 546 to 1,194 s each on 16 vCPUs (AMD EPYC, Intel Xeon)."]}